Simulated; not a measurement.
{"formula": "C19H11Br2NO", "space_group": "P-1", "property": "electric field gradients and quadrupole couplings", "method": {"name": "r²SCAN+rVV10", "program": "dft", "known_error": "In our tests on 74 crystals, 83 quadrupole couplings of various elements lay typically 10% from the measured ones, and within 25% four times in five, though small ones can be far off."}, "notes": ["The gradients are for atoms at rest. Vzz is the tensor's principal value of largest size. A coupling is the size of eQVzz/h, for the isotope's tabulated quadrupole moment Q (Stone, IAEA, INDC(NDS)-0833, 2021). A site's number counts its element's sites in the structure's order.", "Our tests had no ²H, and no ¹⁴N in a molecule. Where water or a CH₃, NH₃ or NH₄ group turns, a measured coupling is an average, and can be far smaller.", "The remaining notes are on the crystal's structure and ground state.", "In a crystal of molecules, the gap in r²SCAN+rVV10 was typically 35 to 45% narrower than by G₀W₀ in our tests."], "caution": "Some of these results are doubtful; see the notes after them.", "structure": {"cell": {"a": 7.155, "b": 11.103, "c": 11.31, "alpha": 61.5, "beta": 78.64, "gamma": 72.29}, "sites": [["C", "2i", 0.016, 0.2707, 0.1001], ["C", "2i", 0.0799, 0.3475, 0.9679], ["C", "2i", 0.1314, 0.23, 0.2049], ["C", "2i", 0.2194, 0.7505, 0.2931], ["C", "2i", 0.2232, 0.61, 0.3386], ["C", "2i", 0.235, 0.8044, 0.3787], ["C", "2i", 0.2482, 0.2701, 0.5214], ["C", "2i", 0.244, 0.5215, 0.4757], ["C", "2i", 0.2549, 0.3732, 0.5559], ["C", "2i", 0.2585, 0.3855, 0.9402], ["C", "2i", 0.2575, 0.716, 0.5151], ["C", "2i", 0.2624, 0.5745, 0.5624], ["C", "2i", 0.2721, 0.1334, 0.6229], ["C", "2i", 0.2795, 0.3393, 0.6899], ["C", "2i", 0.3085, 0.0969, 0.754], ["C", "2i", 0.3099, 0.2672, 0.1778], ["C", "2i", 0.3118, 0.2001, 0.7892], ["C", "2i", 0.3226, 0.479, 0.8021], ["C", "2i", 0.3723, 0.3465, 0.0458], ["H", "2i", -0.0097, 0.3797, 0.886], ["H", "2i", 0.082, 0.169, 0.3083], ["H", "2i", 0.1239, 0.7569, 0.8781], ["H", "2i", 0.2144, 0.5692, 0.2705], ["H", "2i", 0.2241, 0.2965, 0.4194], ["H", "2i", 0.2332, 0.9149, 0.3381], ["H", "2i", 0.277, 0.7543, 0.5822], ["H", "2i", 0.3335, -0.0126, 0.8289], ["H", "2i", 0.34, 0.1699, 0.8913], ["H", "2i", 0.4012, 0.2349, 0.2588], ["H", "2i", 0.5089, 0.3784, 0.0239], ["O", "2i", 0.4026, 0.5708, 0.7802], ["N", "2i", 0.2796, 0.4643, 0.6945], ["Br", "2i", 0.1947, 0.8753, 0.1065], ["Br", "2i", 0.2498, 0.9898, 0.5843]], "relaxed_in": "r²SCAN+rVV10", "starting_structure": "a measured one from the Crystallography Open Database"}, "values": {"sites": {"C1": {"Vzz_1e21_V_per_m2": 3.08, "asymmetry": 0.05}, "C2": {"Vzz_1e21_V_per_m2": 2.99, "asymmetry": 0.19}, "C3": {"Vzz_1e21_V_per_m2": 3.39, "asymmetry": 0.07}, "C4": {"Vzz_1e21_V_per_m2": -3.22, "asymmetry": 0.86}, "C5": {"Vzz_1e21_V_per_m2": 2.13, "asymmetry": 0.1}, "C6": {"Vzz_1e21_V_per_m2": 2.44, "asymmetry": 0.27}, "C7": {"Vzz_1e21_V_per_m2": 2.2, "asymmetry": 0.12}, "C8": {"Vzz_1e21_V_per_m2": 1.97, "asymmetry": 0.28}, "C9": {"Vzz_1e21_V_per_m2": 1.95, "asymmetry": 0.32}, "C10": {"Vzz_1e21_V_per_m2": 2.01, "asymmetry": 0.78}, "C11": {"Vzz_1e21_V_per_m2": 2.43, "asymmetry": 0.3}, "C12": {"Vzz_1e21_V_per_m2": -2.92, "asymmetry": 0.18}, "C13": {"Vzz_1e21_V_per_m2": -3.29, "asymmetry": 0.88}, "C14": {"Vzz_1e21_V_per_m2": -2.89, "asymmetry": 0.31}, "C15": {"Vzz_1e21_V_per_m2": 2.33, "asymmetry": 0.23}, "C16": {"Vzz_1e21_V_per_m2": 3.17, "asymmetry": 0.03}, "C17": {"Vzz_1e21_V_per_m2": 2.35, "asymmetry": 0.32}, "C18": {"Vzz_1e21_V_per_m2": 3.22, "asymmetry": 0.96}, "C19": {"Vzz_1e21_V_per_m2": 3.32, "asymmetry": 0.14}, "H1": {"Vzz_1e21_V_per_m2": 2.91, "asymmetry": 0.07, "isotope": "2H", "quadrupole_coupling_size_MHz": 0.201, "highest_NQR_line_MHz": 0.154}, "H2": {"Vzz_1e21_V_per_m2": 2.84, "asymmetry": 0.05, "isotope": "2H", "quadrupole_coupling_size_MHz": 0.196, "highest_NQR_line_MHz": 0.15}, "H3": {"Vzz_1e21_V_per_m2": 2.88, "asymmetry": 0.06, "isotope": "2H", "quadrupole_coupling_size_MHz": 0.199, "highest_NQR_line_MHz": 0.152}, "H4": {"Vzz_1e21_V_per_m2": 2.91, "asymmetry": 0.07, "isotope": "2H", "quadrupole_coupling_size_MHz": 0.201, "highest_NQR_line_MHz": 0.155}, "H5": {"Vzz_1e21_V_per_m2": 2.9, "asymmetry": 0.08, "isotope": "2H", "quadrupole_coupling_size_MHz": 0.201, "highest_NQR_line_MHz": 0.154}, "H6": {"Vzz_1e21_V_per_m2": 2.88, "asymmetry": 0.08, "isotope": "2H", "quadrupole_coupling_size_MHz": 0.199, "highest_NQR_line_MHz": 0.153}, "H7": {"Vzz_1e21_V_per_m2": 2.96, "asymmetry": 0.07, "isotope": "2H", "quadrupole_coupling_size_MHz": 0.204, "highest_NQR_line_MHz": 0.157}, "H8": {"Vzz_1e21_V_per_m2": 2.89, "asymmetry": 0.08, "isotope": "2H", "quadrupole_coupling_size_MHz": 0.199, "highest_NQR_line_MHz": 0.153}, "H9": {"Vzz_1e21_V_per_m2": 2.89, "asymmetry": 0.07, "isotope": "2H", "quadrupole_coupling_size_MHz": 0.2, "highest_NQR_line_MHz": 0.154}, "H10": {"Vzz_1e21_V_per_m2": 2.85, "asymmetry": 0.06, "isotope": "2H", "quadrupole_coupling_size_MHz": 0.197, "highest_NQR_line_MHz": 0.15}, "H11": {"Vzz_1e21_V_per_m2": 2.86, "asymmetry": 0.05, "isotope": "2H", "quadrupole_coupling_size_MHz": 0.198, "highest_NQR_line_MHz": 0.151}, "O": {"Vzz_1e21_V_per_m2": -16.6, "asymmetry": 0.12, "isotope": "17O", "quadrupole_coupling_size_MHz": 10.3, "highest_NQR_line_MHz": 3.08}, "N": {"Vzz_1e21_V_per_m2": -7.51, "asymmetry": 0.08, "isotope": "14N", "quadrupole_coupling_size_MHz": 3.71, "highest_NQR_line_MHz": 2.85}, "Br1": {"Vzz_1e21_V_per_m2": 73.5, "asymmetry": 0.06, "Vzz_axis": "towards a neighbouring C", "isotope": "79Br", "quadrupole_coupling_size_MHz": 549, "highest_NQR_line_MHz": 275}, "Br2": {"Vzz_1e21_V_per_m2": 73.2, "asymmetry": 0.04, "Vzz_axis": "towards a neighbouring C", "isotope": "79Br", "quadrupole_coupling_size_MHz": 546, "highest_NQR_line_MHz": 273}}}, "ground_state": {"method": "r²SCAN+rVV10", "program": "dft", "energy_above_hull_meV_per_atom": 252, "magnetic_order": "none"}, "notes_on_the_results": {"notes": ["By Löwdin's projections, Br1's p orbital along the axis of Vzz holds 1.21 electrons, and the two across it 1.95 each on average; Br2's p orbital along the axis of Vzz holds 1.21 electrons, and the two across it 1.94 each on average. These counts move charge from anions to cations, so they compare only between sites with like neighbours, and to about 0.03 electron. In our tests such counts followed large changes of a gradient, but not always those of about 10%.", "Where the asymmetry is near 1, Vzz's sign and axis say little.", "The remaining notes are on the crystal's structure and ground state.", "Its volume ends 6% smaller than in the measured structure from which it began. The calculation leaves out thermal and zero-point expansion."]}, "run_times": {"this_property": ["r²SCAN+rVV10 single point with electric field gradients (68 atoms, 60 k-points): 31 s on 16 vCPUs (AMD EPYC).", "r²SCAN+rVV10 single point (68 atoms, 60 k-points): 53 s on 16 vCPUs (AMD EPYC).", "Together these used 22 vCPU-minutes."]}}